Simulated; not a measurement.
{"formula": "Nd3TaO7", "space_group": "C222_1", "property": "band gap", "method": {"name": "HSE06, without phonons or spin–orbit coupling, but for the values that name the coupling", "program": "our DFT code"}, "notes": ["HSE06's band edges were sought on its k-mesh, at points where the ground state's bands lie at or near their edges, and where its own levels pointed to a narrower gap. So a place that symmetry doesn't fix is usually taken from those bands, and is only rough.", "Real 4f levels can lie within the gap, and absorb light below it.", "Coordinates of k are in the reciprocal axes of the conventional cell.", "The remaining notes are on the crystal's structure and ground state.", "Nd is calculated as trivalent, with its 4f electrons held in the core, so their moment and levels are left out. Its PAW file is pslibrary's, regenerated with an added f projector that was set by agreement with VASP.", "The ground state's values with spin–orbit coupling are our DFT code's without it, plus the changes that VASP finds in r²SCAN, since our DFT code can't add it with our PAW files that hold 4f electrons in the core."], "caution": "The crystal's structure or ground state is in some doubt; see the notes after the results.", "structure": {"cell": {"a": 7.766, "b": 10.863, "c": 7.665}, "sites": [["Nd", "4a", -0.0335, 0, 0], ["Nd", "8c", 0.2326, 0.2689, 0.2588], ["Ta", "4a", 0.4985, 0, 0], ["O", "4b", 0, 0.1368, 0.25], ["O", "4b", 0, 0.442, 0.25], ["O", "4b", 0, 0.8704, 0.25], ["O", "8c", 0.1735, 0.3744, 0.5396], ["O", "8c", 0.1988, 0.3796, 0.9778]], "relaxed_in": "r²SCAN", "starting_structure": "a measured one from the Crystallography Open Database"}, "values": {"band_gap_eV": 5.14, "gap_type": "indirect", "valence_top_at": "zone-boundary point k = (0, 1, 0)", "conduction_bottom_at": "Γ", "least_direct_gap_eV": 5.38, "least_direct_gap_at": "near k = (0.11, 0.03, 0)", "band_gap_with_spin_orbit_eV": 5.03, "least_direct_gap_with_spin_orbit_eV": 5.26}, "ground_state": {"method": "r²SCAN", "program": "our DFT code", "energy_above_hull_meV_per_atom": 0, "band_gap_eV": 4.07, "band_gap_with_spin_orbit_eV": 3.96, "magnetic_order_without_4f_moments": "none"}, "notes_on_the_results": {"notes": ["The gap with spin–orbit coupling is HSE06's, less the 0.11 eV that the coupling takes from the gap in VASP's r²SCAN on this structure. That is only an estimate, and may be too wide, since VASP's band edges weren't searched for. The least direct gap with it is estimated in the same way. The coupling can't be added in our DFT code, since our PAW files with 4f electrons in the core are only scalar-relativistic.", "The remaining notes are on the crystal's structure and ground state.", "The ground state's band edges weren't searched for again with spin–orbit coupling, so its gap with that may be too wide."], "on_the_method": {"known_error": "In our tests on 35 oxides of early transition metals to which it gave over 4 eV, HSE06's gap was always wider than the measured one, mostly an edge of absorption, by 1.0 eV on average."}}, "run_times": {"this_property": ["Our DFT code, HSE06 single point with band energies (22 atoms, 3×3×3 k-mesh, bands at 7 k-points): 3.9 min on 16 vCPUs (AMD EPYC)."]}}